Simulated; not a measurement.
{"film": "NiAl", "face": "NiAl(100)", "precursor": "Ni(iPr-dad)2", "co_reactants": ["AlCl3", "H2"], "abbreviations": {"iPr-dad": "1,4-diisopropyl-1,4-diazabutadiene, C8H16N2"}, "about": "A calculated cycle of thermal atomic layer deposition (ALD), in growth on one face of the film itself, so it says nothing of nucleation on another material. Its values are calculated, and use a measurement only where they say so. The precursor and the process may never have been tried, and volatility wasn't calculated. * marks an adsorbed species, (g) a gas and (s) a solid. Formulas show which atoms are joined, and no multiple bonds.", "caveat": "In rev-vdW-DF2's tests of this slab with Cl, CO and an adatom, a finer k-mesh than the energies' moved an energy of adsorption by up to 0.02 eV (1.4%), a wider cell (where the site was the same) by 0.007 eV (0.4%), and more held layers by 0.03 eV (1.9%), where the percentages are of those energies' mean size.", "series": ["Thermal ALD on NiAl(100) with AlCl3 and then H2, in which the metal's precursor changes", "Thermal ALD on NiAl(100) from Ni(iPr-dad)2, in which the co-reactant changes", "Thermal ALD from Ni(iPr-dad)2 and AlCl3 and then H2, in which the film or its face changes"], "conditions": "Ni(iPr-dad)2 at 10 Pa for 2 s, then AlCl3 at 100 Pa for 10 s, then H2 at 100 Pa for 10 s, each followed by 5 s in vacuum. Single AlCl3 units are in equilibrium with larger molecules, which are taken to land as such units with no barrier.", "method": {"slab": "The slab was cut from the crystal at rev-vdW-DF2's lattice (a = 2.881 Å), and is 8.6 Å thick, with its lowest 57% of atoms held and Al outermost. In rev-vdW-DF2 its surface energy is 26% above that of the lowest face that was tried, (110), at chemical potentials midway between those of the film's equilibria with its two neighbouring solids.", "dft": "Plane-wave PAW DFT in our DFT code. Each adsorbed fragment and each step was calculated alone on a slab about 11 to 14 Å wide. Learned potentials proposed poses and paths, and rev-vdW-DF2 gave the structures and the adsorbates' harmonic vibrations. r²SCAN+rVV10, optB88-vdW and RPBE are single points on those. optB88-vdW is close kin to rev-vdW-DF2, so their agreement shows little. RPBE has no dispersion, and can leave a molecule unbound on those structures, which acts as a false barrier to its landing, so its kinetics means little for bulky precursors.", "network": "The steps were listed by rule: the loss of each ligand, the scissions of small fragments, chosen transfers of H and of ligands, and the ways to volatile products. A step outside that list may be faster. A metal complex or silane that any of our cycles doses is taken only in the pose in which it lands, even where a step makes it on the face. Some have a form that is lower by 0.2 to about 2 eV, so such a step can be far too slow. A larger ligand breaks down only by the one or two routes that a rough search with the learned potential PET-MAD found easiest, and takes H in one order. That choice matters: for one Ru precursor, adding other cycles' carbon fragments cut the growth 7 to 600 times, and the precursor's own deposition thousands of times. The co-reactant by itself runs on all this cycle's steps, which depend on the precursor's ligands, so its own deposit, and whether growth counts as self-limited, can differ greatly between cycles on one face.", "rates": "Harmonic transition-state theory, on the adsorbates' own modes less a saddle's lowest, with those under 50 cm⁻¹ raised to that, and ideal gases with their full entropy. There's no tunnelling, and equivalent paths count once. Diffusion and a molecule's landing in its adsorbed state are assumed to have no barrier. An atom joins or leaves a solid, with no barrier, as a bare adatom. On a flat face a lone one usually lies well above the solid, so the last ligand may leave more easily at a real step or island. A metal atom can also do so with one of the face's O, as at a kink, and in a further run with one halogen. Either can give etching, which may or may not be real. Where DFT's layers of a compound film's own elements, or of Al or Zn, gather into islands, atoms also pass straight between those and the solids, which can speed etching as well as growth, though a step's values are a lone adatom's. Other atoms first have to leave theirs.", "simulation": "Our own mean-field rate equations, with 15 sites a nm² and nothing fitted to measurements, ran from the clean face for up to 100 cycles. Residues can go on building up for thousands, so even a growth that isn't marked as still changing may later fall, or stop. By-products never return, one with a metal, Si or B but no C or H leaves no faster than its vapour pressure in that functional allows (where it isn't also a reactant, and the calculated solids and 100 Pa of O2 can make it up; RPBE's is often many powers of ten above the others', and can give false etching), and the face keeps its structure. In a cycle, residues stay on top and block the face, and a solid that their chemical potentials favour is only noted. The precursor was also run by itself, on the steps that all its cycles on this face share, and once more with its metal's carbides, nitrides, oxides and phosphides free to grow and one atomic layer of the film within reach. Any carbon of its own can also become graphite, with no barrier, in a third such run, and in no other. In those three its own O, and its N except on a nitride, are crowded as its other fragments are. No other solid has a surface of its own, so the model can miss the growth of an oxide that ends a real window. The cycles ended sooner only where they repeated exactly, or were very slow to integrate. Any others are marked as still changing if their deposit varied by over 5% plus 0.005 atoms a nm² in the last 30, unless they swing. A swing's mean can depend on the time steps. The metal and each calculated compound of the film's two elements can grow, with no barrier to nucleation or to mixing, though a bare metal atom reaches a compound only through its pure solid, and one atomic layer of the earlier film can react in each cycle, or in the whole of a reactant's run by itself. Many windows rest on that depth. Bare foreign adatoms that are under 1e-20 a site name no solid, unless the face also holds islands of them, or bare carbon chains.", "crowding": "A fragment's binding weakens as in DFT's layers of it, or of one with the same two or more atoms other than H, and steeply beyond the densest, which a small cell can make too sharp for a large ligand. Any other, and NH3, is raised by the layer's spreading pressure times its van der Waals footprint, and if it's volatile by at most its binding. Any attraction in DFT's layers is left out, unless single atoms gather into islands. A gas with a calculated vapour pressure counts as volatile above 1e-4 Pa, a sharp switch that can itself start or stop the growth. Only this cycle's own layers lend their curves, so another cycle on this face may crowd the same fragment differently. A molecule that may lie on top of the layer takes almost no room, so one that evaporates slowly can pile up past a layer. A metal complex's saddle is raised as its reactants are, and any other by the mean of its two sides. There are no hydrogen bonds between unlike species, so NH3 and H2O are hindered too much. In 5678 of our rev-vdW-DF2 calculations of a fragment or a saddle in a layer of another, made after this rule was chosen, the mean rise was 0.52 eV, and 0.80 eV by this rule, whose mean error was 0.50 eV (77% of the rises' mean size). 40% of those layers were of O, CO, Cl or F, and 75% on pure metals. A full layer can jam, since a step's products need their whole size in it, which can give a false lack of growth. Growth can be very sensitive to those sizes: making one residue 7% smaller cut one cycle's a hundredfold, and giving fragments that differ only in H their own sizes, in place of one, moved some onsets by over 200 K, in several functionals alike. The model also assumes that H crowds only H, that bare metal atoms crowd only each other, that a co-reactant's own O, N, halogen, Si, B, Al or Zn species crowd only each other (but for O beside a halide or oxide precursor), and that all the rest crowd each other. In DFT's layers those groups do crowd each other. The assumption stands in for a real layer's defects and for reactions on top of it, so the groups' amounts can add up to more than a real face holds. One further run has a single group. Where a layer was calculated in two cells, and its lone fragment binds more strongly in the wider one than in the narrower, that gain is left out, as is any smaller repulsion."}, "checks_against_measurements": ["This model missed our pass mark against published processes (70% of each outcome right, and temperatures within 50 K, better than guessing their median and 75% in order). So did an earlier version, whose cases guided its changes. It ran at its own doses, on flat faces, and is fitted to no case, but wasn't built blind to any. Growth counted, self-limited or not, at any temperature that the paper tried, unless one foreign solid stayed favoured. The figures are rev-vdW-DF2's. Its new cases are too few for a pass. Of 6 processes that grew the metal, it grew it in 3, but all of those are just old cases with one more dose. In 6 that grew an oxide or a nitride, it grew no metal, but nothing else either. For 7 precursors, its temperatures of decomposition were a mean 219 K from the published ones (42% of the absolute temperature; +162 K with its sign), or 120 K (23%; +40 K) if their carbon can become graphite, against 85 K for guessing their median. Many of the published ones are only upper bounds, and one is disputed. On the old cases, which are no test of the changes, it grew the metal in 19 of the 24 that did (RPBE in 4, and rev-vdW-DF2 in 2 if every adsorbate crowds every other), and wrongly in 3 of the 11 that didn't. It was off by 78 K (16%; +58 K) in 18 lowest reported temperatures of growth, against 47 K for guessing, and by 267 K (50%; +255 K) in 8 of decomposition, or 126 K (24%; +37 K) with graphite, against 86 K. Temperatures outside 50 to 650 °C count as those ends, and without graphite 9 of the 15 precursors didn't decompose below 650 °C. Most of the processes that grew the metal burn the ligands of Ru, Rh or Ir, and none confirms the model's growth from a chloride, or of a silicide or an aluminide.", "The model also missed our pass mark on published processes for Co, Cu, Ni, Pt, W and four nitrides, with no silicide or aluminide among them. They were listed beforehand, but the model was then changed after runs on closely related cycles, and a few weren't calculated. In rev-vdW-DF2 it grew the metal in 13 of 15 that did (7 if every adsorbate crowds every other, and 4 in RPBE), though two of those were only a Cu precursor's own decomposition. The count stayed at 13 until more of nitrogen's steps were added, which made it 14, but that came after these results had been seen, so the gain is no test. It grew the metal in just 2 of 12 more that had been set aside as poorer tests. It grew a conducting nitride in 2 of 10 that did, and only from 450 °C. Of 28 that gave an oxide, another nitride or nothing, it wrongly grew the conductor in 11 (4 with that crowding), and nothing in 14. With O₂ or O₃ as the only co-reactant, all 12 processes of Co, Cu, Ni and W really gave oxides, but it gave the metal in 7. It was off by a mean 122 K (23% of the absolute temperature; +89 K with its sign) in 11 lowest reported temperatures of growth, most of all on the nitrides, against 79 K for guessing their median. In 11 temperatures of decomposition, many only bounds and none on Cu or Ni, it was off by 264 K (51%; +264 K), or 135 K (26%; +84 K) with graphite, against 66 K. Those figures count as 650 °C the 2 that didn't grow below that, and the 7 that didn't decompose (1 with graphite).", "Against the tabulated enthalpies of 26 whole reactions of 12 precursors (halides, carbonyls and RuO₄), for each molecule of precursor, the mean absolute error was 1.57 eV (47% of the mean size) in rev-vdW-DF2, 1.59 (47%) in r²SCAN+rVV10, 1.94 (57%) in optB88-vdW and 1.76 (52%) in RPBE. Every one was too far uphill in every method, so the methods' spread doesn't show this error. VASP repeated three of them in all but RPBE, and was a further 0.05 to 0.36 eV uphill (2% to 13% of the error). In rev-vdW-DF2, 93 differences between them of over 0.3 eV (5.1 on average) were 15% off, and 95% had the right sign. So rev-vdW-DF2 missed our pass mark (0.5 eV and 15%). For 3 that burn two precursors' ligands, the mean absolute error was 5.53 eV (8.9% of the mean size) in rev-vdW-DF2, 4.46 (7.1%) in r²SCAN+rVV10, 5.67 (9.1%) in optB88-vdW and 4.88 (7.8%) in RPBE. So rev-vdW-DF2 missed our pass mark (the same).", "Against 15 barriers of small molecules on Ru, Rh, Ir and NiAl, derived from measurements (three are those of functionals that match molecular beams, one of them RPBE), the mean absolute error was 0.41 eV (46% of the mean size) in rev-vdW-DF2, 0.50 (55%) in r²SCAN+rVV10, 0.35 (39%) in optB88-vdW and 0.16 (18%) in RPBE. On average rev-vdW-DF2 put the 7 from the gas 0.56 eV (77%) too low, the 5 splittings on the surface 0.29 eV (31%) too low and the 3 recombinations 0.28 eV (22%) too high. In rev-vdW-DF2, 29 differences between them of over 0.2 eV (0.87 on average) were 58% off, and 86% had the right sign. So rev-vdW-DF2 missed our pass mark (0.2 eV and 25%, with differences under 50% off and 85% right in sign). RPBE met it. Trends between faces are barely tested. No measured case had a halogen, a precursor or a large ligand, or was on Mo or a silicide.", "Against 9 binding energies of H, O and small molecules on Ru, Rh and Ir, derived from measurements, the mean absolute error was 0.33 eV (29% of the mean size) in rev-vdW-DF2, 0.49 (43%) in r²SCAN+rVV10, 0.33 (29%) in optB88-vdW and 0.29 (25%) in RPBE. In rev-vdW-DF2, all of them were too strong. RPBE's error is mostly that of NH₃ and two alkanes, which it binds too weakly or not at all. In rev-vdW-DF2, 7 differences between them of over 0.2 eV (0.61 on average) were 25% off, and 100% had the right sign. So rev-vdW-DF2 missed our pass mark (0.2 eV and 25%, with differences under 50% off and 85% right in sign). Trends between faces are barely tested. No measured case had a halogen, a precursor or a large ligand, or was on Mo or a compound."], "this_network": {"fragments": 92, "steps": {"with a saddle": 120, "with an estimated top": 2, "dropped, since a fragment of theirs falls apart by itself": 2, "left out for want of a value": 1}, "layers": 16, "left_out": ["AlCl* + H* → Al* + HCl*"]}, "how_steps_are_given": "Each functional's list is the reaction energy and the barrier (electronic, in eV), and log10 of the rate constant per second at 200, 300 and 400 °C. All are for the bare face, and count from reactants that lie apart, so crowding changes them. A rate is the constant times each reactant's coverage, and a landing's is for one site at its dose's pressure. The bonds and the prefactor are rev-vdW-DF2's, and the prefactor goes with the electronic barrier at 300 °C. The lists of fastest steps rank only scissions, chosen transfers and desorption, and not additions or most other reverse steps, which may be faster.", "cycle": {"simulation": "rev-vdW-DF2's at 400 °C", "outcome": "no growth of NiAl, with solid C favoured", "route": "A closed route for one unit of film, which doesn't run at any useful rate. It's pieced together from the commonest steps in any of that simulation's cycles, with a preference for taking up a co-reactant and for ordinary by-products.", "net": {"reaction": "Ni(iPr-dad)2(g) + 1/2 [AlCl3]2(g) + 3/2 H2(g) → NiAl(s) + 2 iPr-dad(g) + 3 HCl(g)", "electronic energy, and free energy at 200, 300 and 400 °C with each gas at 1 bar, in eV": {"rev-vdW-DF2": [3.15, 1.27, 0.9, 0.53], "r²SCAN+rVV10": [3.43, 1.55, 1.18, 0.81], "optB88-vdW": [3.58, 1.7, 1.33, 0.96], "RPBE": [1.77, -0.11, -0.48, -0.85]}, "agreement": "The functionals disagree on the sign at 300 °C, where they differ by up to 1.81 eV, or 186% of its mean size.", "by_other_methods": {"about": "Enthalpy at 298 K, partly from measurement. The gases and the solid's free atoms are in each method, in Gaussians, with rev-vdW-DF2's vibrations. The atoms condense by their elements' measured enthalpies of sublimation (CRC Handbook, 2000), and a compound forms from its elements in rev-vdW-DF2. It has no spin–orbit coupling, whose lowering of a heavy atom would put deposition further downhill. No rate or simulation uses it. Against the tabulated enthalpies of 12 reductions of gaseous halides and oxides by H₂, the mean absolute error was 0.46 eV (20% of the mean size) in ωB97M-V, 0.55 (23%) in ωB97M(2) and 0.35 (15%) in CCSD(T). So ωB97M-V missed our pass mark (0.5 eV and 15%). On the 26 reactions by which the slabs' methods were checked, the mean absolute error was 0.72 eV (21% of the mean size) in ωB97M-V, 0.85 (25%) in ωB97M(2) and 0.32 (9.4%) in CCSD(T). On the 3 that burn ligands, the mean absolute error was 1.68 eV (2.7% of the mean size) in ωB97M-V, 1.68 (2.7%) in ωB97M(2) and 0.32 (2.1%) in CCSD(T) (on the 1 that gave a value). No scored case had Rh or Ir. The double hybrid ωB97M(2) can break down on Ni and Co complexes: it gives 4.0 eV for Ni(CO)4 → Ni + 4 CO, over twice CCSD(T)'s 1.9. No scored case had Co.", "enthalpy_at_25_°C_eV": {"ωB97M-V": 2.64, "ωB97M(2)": 3.01}}}, "doses": [{"dose": "Ni(iPr-dad)2", "sum": "Ni(iPr-dad)2(g) → Ni* + 2 iPr-dad(g)", "steps": [{"step": "Ni(iPr-dad)2(g) → Ni(iPr-dad)2*", "rev-vdW-DF2": [-2.64, 0.0, 3.6, 3.6, 3.6], "r²SCAN+rVV10": [-3.55, 0.0, 3.6, 3.6, 3.6], "optB88-vdW": [-2.91, 0.0, 3.6, 3.6, 3.6], "RPBE": [0.0, 0.0, -3.8, -3.8, -3.7]}, {"step": "Ni(iPr-dad)2* → Ni(iPr-dad)* + iPr-dad*", "note": "Its top isn't a converged saddle, but is held where a learned potential's was. In DFT further bonds parted beyond its top.", "rev-vdW-DF2": [-4.69, 0.09, 11.7, 11.9, 12.0], "r²SCAN+rVV10": [-4.19, 0.21, 10.5, 10.8, 11.1], "optB88-vdW": [-4.62, 0.11, 11.5, 11.7, 11.9], "RPBE": [-4.47, 0.17, 10.9, 11.2, 11.4], "log10_prefactor": 12.7}, {"step": "Ni(iPr-dad)* → Ni* + iPr-dad*", "rev-vdW-DF2": [-0.37, 5.1, 6.3, 7.3], "r²SCAN+rVV10": [-0.23, 0.88, 3.8, 5.3, 6.4], "optB88-vdW": [-0.47, 0.71, 5.7, 6.9, 7.7], "RPBE": [-0.38, 0.84, 4.3, 5.7, 6.7], "bonds_at_the_saddle": "Ni–C 2.92 Å", "log10_prefactor": 13.1}, {"step": "iPr-dad* → iPr-dad(g)", "times": "2", "rev-vdW-DF2": [4.16, 4.16, -24.2, -16.5, -11.1], "r²SCAN+rVV10": [4.47, 4.47, -27.5, -19.2, -13.4], "optB88-vdW": [4.34, 4.34, -26.1, -18.0, -12.4], "RPBE": [2.08, 2.08, -2.1, 1.8, 4.4], "log10_prefactor": 20.1}]}, {"dose": "AlCl3", "sum": "1/2 [AlCl3]2(g) + Ni* → NiAl(s) + 3 Cl*", "steps": [{"step": "[AlCl3]2(g) → 2 AlCl3*", "times": "1/2", "rev-vdW-DF2": [-4.21, 0.0, 4.6, 3.9, 2.5], "r²SCAN+rVV10": [-4.38, 0.0, 4.7, 4.5, 3.7], "optB88-vdW": [-4.31, 0.0, 4.7, 4.1, 2.8], "RPBE": [-2.84, 0.0, 2.6, 1.1, 0.0]}, {"step": "AlCl3* → AlCl2* + Cl*", "rev-vdW-DF2": [-0.01, 0.26, 10.3, 10.7, 11.1], "r²SCAN+rVV10": [0.01, 0.34, 9.5, 10.1, 10.5], "optB88-vdW": [0.01, 0.26, 10.3, 10.8, 11.2], "RPBE": [-0.06, 0.24, 10.5, 11.0, 11.3], "bonds_at_the_saddle": "Al–Cl 3.29 Å", "log10_prefactor": 13.1}, {"step": "AlCl2* → AlCl* + Cl*", "rev-vdW-DF2": [-0.57, 0.14, 11.5, 11.7, 11.9], "r²SCAN+rVV10": [-0.63, 0.2, 10.8, 11.1, 11.4], "optB88-vdW": [-0.57, 0.12, 11.7, 11.9, 12.1], "RPBE": [-0.66, 0.12, 11.6, 11.8, 12.0], "bonds_at_the_saddle": "Al–Cl 3.02 Å", "log10_prefactor": 12.9}, {"step": "AlCl* → Al* + Cl*", "rev-vdW-DF2": [-0.31, 0.47, 7.3, 8.2, 8.8], "r²SCAN+rVV10": [-0.38, 0.57, 6.3, 7.3, 8.1], "optB88-vdW": [-0.29, 0.5, 7.0, 7.9, 8.6], "RPBE": [-0.03, 0.78, 4.0, 5.5, 6.5], "bonds_at_the_saddle": "Al–Cl 3.07 Å", "log10_prefactor": 12.3}, {"step": "Ni* → Ni(s)", "reaction_energy_eV": {"rev-vdW-DF2": 0.21, "r²SCAN+rVV10": -0.05, "optB88-vdW": 0.28, "RPBE": 0.38}}, {"step": "5/3 Ni(s) + Al* → 1/3 Ni5Al3(s)", "times": "3/5", "reaction_energy_eV": {"rev-vdW-DF2": -0.99, "r²SCAN+rVV10": -0.97, "optB88-vdW": -0.92, "RPBE": -0.97}}, {"step": "1/2 Ni5Al3(s) + Al* → 5/2 NiAl(s)", "times": "2/5", "reaction_energy_eV": {"rev-vdW-DF2": -0.49, "r²SCAN+rVV10": -0.64, "optB88-vdW": -0.39, "RPBE": -0.51}}]}, {"dose": "H2", "sum": "3/2 H2(g) + 3 Cl* → 3 HCl(g)", "steps": [{"step": "H2(g) → H2*", "times": "3/2", "rev-vdW-DF2": [-0.04, 0.0, 5.8, 5.7, 5.7], "r²SCAN+rVV10": [-0.03, 0.0, 5.8, 5.7, 5.7], "optB88-vdW": [-0.05, 0.0, 5.8, 5.7, 5.7], "RPBE": [0.0, 0.0, 5.8, 5.7, 5.7]}, {"step": "H2* → 2 H*", "times": "3/2", "rev-vdW-DF2": [-1.0, 0.2, 8.2, 8.5, 8.6], "r²SCAN+rVV10": [-1.13, 0.22, 7.9, 8.3, 8.5], "optB88-vdW": [-1.07, 0.22, 8.0, 8.3, 8.5], "RPBE": [-0.84, 0.32, 6.9, 7.4, 7.7], "bonds_at_the_saddle": "H–H 0.83 Å", "log10_prefactor": 10.2}, {"step": "Cl* + H* → HCl(g)", "times": "3", "note": "No minimum was found for HCl*, whose pieces stand for it.", "rev-vdW-DF2": [2.56, 2.56, -11.8, -7.1, -3.9], "r²SCAN+rVV10": [2.76, 2.76, -13.9, -8.9, -5.4], "optB88-vdW": [2.67, 2.67, -13.0, -8.1, -4.7], "RPBE": [2.1, 2.1, -6.9, -3.1, -0.4], "log10_prefactor": 15.4}]}]}, "competing_reactions": {"fastest_steps_of_each_reactant_and_ligand": {"Ni(iPr-dad)2*": [{"step": "Ni(iPr-dad)2* → Ni(iPr-dad)* + iPr-dad*", "values": "as above"}, {"step": "Ni(iPr-dad)2* → Ni(CH3CH(CH2)NCHCHNCH(CH3)CH3)(iPr-dad)* + H*", "rev-vdW-DF2": [-4.15, 1.15, 2.2, 4.1, 5.4], "r²SCAN+rVV10": [-3.77, 1.23, 1.4, 3.4, 4.8], "optB88-vdW": [-4.16, 1.21, 1.6, 3.5, 4.9], "RPBE": [-3.34, 1.19, 1.9, 3.8, 5.1], "bonds_at_the_saddle": "C–H 1.55 Å", "log10_prefactor": 14.2}, {"step": "Ni(iPr-dad)2* → Ni(iPr-dad)2(g)", "rev-vdW-DF2": [2.64, 2.64, -7.8, -2.8, 0.6], "r²SCAN+rVV10": [3.55, 3.55, -17.4, -10.8, -6.2], "optB88-vdW": [2.91, 2.91, -10.6, -5.2, -1.4], "RPBE": [0.0, 0.0, 13.0, 13.1, 13.1], "log10_prefactor": 20.4}], "AlCl3*": [{"step": "AlCl3* → AlCl2* + Cl*", "values": "as above"}, {"step": "AlCl3* → AlCl3(g)", "rev-vdW-DF2": [2.74, 2.74, -12.0, -7.1, -3.7], "r²SCAN+rVV10": [2.91, 2.91, -13.8, -8.6, -5.0], "optB88-vdW": [2.8, 2.8, -12.7, -7.7, -4.2], "RPBE": [1.88, 1.88, -2.9, 0.4, 2.7], "log10_prefactor": 17.0}], "H2*": [{"step": "H2* → H2(g)", "rev-vdW-DF2": [0.04, 0.04, 11.3, 11.2, 11.1], "r²SCAN+rVV10": [0.03, 0.03, 11.4, 11.3, 11.2], "optB88-vdW": [0.05, 0.05, 11.2, 11.1, 11.0], "RPBE": [0.0, 0.0, 11.7, 11.5, 11.4], "log10_prefactor": 11.5}, {"step": "H2* → 2 H*", "values": "as above"}], "iPr-dad*": [{"step": "iPr-dad* → CH3CH(CH3)NCHCH* + CH3CH(CH3)N*", "rev-vdW-DF2": [-0.74, 0.64, 7.0, 8.1, 8.9], "r²SCAN+rVV10": [-0.75, 0.64, 7.0, 8.1, 8.9], "optB88-vdW": [-0.82, 0.59, 7.5, 8.6, 9.3], "RPBE": [-1.13, 0.62, 7.2, 8.3, 9.1], "log10_prefactor": 13.8}, {"step": "iPr-dad* → 2 CH3CH(CH3)NCH*", "rev-vdW-DF2": [-0.91, 0.81, 4.9, 6.4, 7.4], "r²SCAN+rVV10": [-0.91, 0.87, 4.2, 5.8, 7.0], "optB88-vdW": [-0.98, 0.78, 5.2, 6.6, 7.6], "RPBE": [-1.03, 0.72, 5.9, 7.2, 8.1], "log10_prefactor": 13.5}, {"step": "iPr-dad* → CH3CH(CH2)NCHCHNCH(CH3)CH3* + H*", "rev-vdW-DF2": [-0.58, 1.31, -0.2, 2.1, 3.7], "r²SCAN+rVV10": [-0.69, 1.3, -0.1, 2.1, 3.7], "optB88-vdW": [-0.6, 1.41, -1.2, 1.2, 3.0], "RPBE": [-0.53, 1.35, -0.6, 1.7, 3.4], "log10_prefactor": 13.6}, {"step": "iPr-dad* → iPr-dad(g)", "values": "as above"}]}, "the_precursor_alone": {"about": "One dose and purge of the precursor on the clean face at 400 °C, in rev-vdW-DF2's simulation.", "gases_given_off_less_taken_up_per_nm2": {"H2(g)": 5.4, "Ni(iPr-dad)2(g)": -0.8, "CH3CCH(g)": 0.08, "CH3CH(CH3)NCH2(g)": 0.062, "C2H2(g)": 0.014, "CH3CH2CH3(g)": 0.0057}, "left_on_each_nm2": {"CH2C(CH2)N*": 1.6, "CHCHN*": 1.5, "CH2CCH*": 1.5, "Ni*": 1.1, "Al*": 0.27, "C*": 0.054}, "one_of_its_routes": "Ni(iPr-dad)2(g) → Ni* + 2 CH2C(CH2)N* + 2 CH2CCH* + 2 CHCHN* + 7 H2(g)", "steps": [{"step": "Ni(iPr-dad)2(g) → Ni(iPr-dad)2*", "values": "as above"}, {"step": "Ni(iPr-dad)2* → Ni(iPr-dad)* + iPr-dad*", "values": "as above"}, {"step": "Ni(iPr-dad)* → Ni* + iPr-dad*", "values": "as above"}, {"step": "iPr-dad* → CH3CH(CH3)NCHCH* + CH3CH(CH3)N*", "times": "2", "values": "as above"}, {"step": "CH3CH(CH3)NCHCH* → CH3C(CH3)NCHCH* + H*", "times": "2", "rev-vdW-DF2": [0.27, 0.87, 4.9, 6.2, 7.1], "r²SCAN+rVV10": [0.31, 0.97, 3.8, 5.3, 6.3], "optB88-vdW": [0.24, 0.88, 4.8, 6.1, 7.0], "RPBE": [0.33, 1.11, 2.4, 4.1, 5.3], "bonds_at_the_saddle": "C–H 1.54 Å", "log10_prefactor": 13.8}, {"step": "CH3C(CH3)NCHCH* → CH3CCH3* + CHCHN*", "times": "2", "rev-vdW-DF2": [-0.75, 0.82, 5.3, 6.6, 7.6], "r²SCAN+rVV10": [-0.83, 0.84, 5.1, 6.5, 7.5], "optB88-vdW": [-0.85, 0.75, 6.1, 7.3, 8.2], "RPBE": [-0.65, 1.02, 3.1, 4.9, 6.1], "bonds_at_the_saddle": "N–C 2.25 Å", "log10_prefactor": 13.9}, {"step": "CH3CH(CH3)N* → CH3C(CH3)N* + H*", "times": "2", "rev-vdW-DF2": [-0.41, 0.17, 12.0, 12.1, 12.2], "r²SCAN+rVV10": [-0.47, 0.13, 12.5, 12.5, 12.5], "optB88-vdW": [-0.42, 0.2, 11.7, 11.9, 12.0], "RPBE": [-0.45, 0.31, 10.5, 10.9, 11.2], "bonds_at_the_saddle": "C–H 1.54 Å", "log10_prefactor": 13.6}, {"step": "CH3C(CH3)N* → CH3C(CH2)N* + H*", "times": "2", "rev-vdW-DF2": [-0.44, 0.91, 3.7, 5.1, 6.1], "r²SCAN+rVV10": [-0.51, 1.0, 2.8, 4.3, 5.4], "optB88-vdW": [-0.49, 0.89, 3.9, 5.2, 6.2], "RPBE": [-0.14, 1.12, 1.5, 3.2, 4.5], "bonds_at_the_saddle": "C–H 1.70 Å", "log10_prefactor": 13.1}, {"step": "CH3C(CH2)N* → CH2C(CH2)N* + H*", "times": "2", "rev-vdW-DF2": [-0.96, 0.88, 4.8, 6.1, 7.1], "r²SCAN+rVV10": [-1.03, 1.01, 3.4, 5.0, 6.1], "optB88-vdW": [-1.01, 0.84, 5.1, 6.4, 7.4], "RPBE": [-0.79, 0.97, 3.8, 5.3, 6.4], "bonds_at_the_saddle": "C–H 1.81 Å", "log10_prefactor": 13.9}, {"step": "CH3CCH3* → CH3CCH2* + H*", "times": "2", "rev-vdW-DF2": [-0.29, 0.96, 4.4, 5.9, 7.0], "r²SCAN+rVV10": [-0.38, 0.97, 4.2, 5.8, 6.9], "optB88-vdW": [-0.32, 0.96, 4.4, 5.9, 7.0], "RPBE": [-0.19, 1.07, 3.2, 5.0, 6.2], "bonds_at_the_saddle": "C–H 1.77 Å", "log10_prefactor": 14.4}, {"step": "CH3CCH2* → CH3CCH* + H*", "times": "2", "rev-vdW-DF2": [-0.35, 0.51, 8.5, 9.3, 9.8], "r²SCAN+rVV10": [-0.25, 0.56, 8.0, 8.9, 9.5], "optB88-vdW": [-0.43, 0.48, 8.8, 9.5, 10.0], "RPBE": [-0.31, 0.57, 7.9, 8.8, 9.4], "bonds_at_the_saddle": "C–H 1.76 Å", "log10_prefactor": 13.8}, {"step": "CH3CCH* → CH2CCH* + H*", "times": "2", "rev-vdW-DF2": [-0.24, 1.13, 2.1, 4.0, 5.3], "r²SCAN+rVV10": [-0.4, 1.07, 2.7, 4.5, 5.7], "optB88-vdW": [-0.27, 1.18, 1.6, 3.6, 4.9], "RPBE": [-0.11, 1.27, 0.6, 2.7, 4.2], "bonds_at_the_saddle": "C–H 1.56 Å", "log10_prefactor": 13.9}, {"step": "2 H* → H2*", "times": "7", "rev-vdW-DF2": [1.0, 1.2, 0.7, 2.9, 4.5], "r²SCAN+rVV10": [1.13, 1.35, -0.9, 1.6, 3.4], "optB88-vdW": [1.07, 1.28, -0.2, 2.2, 3.9], "RPBE": [0.84, 1.16, 1.1, 3.3, 4.8], "bonds_at_the_saddle": "H–H 0.83 Å", "log10_prefactor": 13.5}, {"step": "H2* → H2(g)", "times": "7", "values": "as above"}]}, "by_thermodynamics": {"about": "Each reactant's most favourable overall reaction by itself or with the film, whatever its rate, among the calculated solids and this network's gases, by rev-vdW-DF2's free energy at 300 °C.", "Ni(iPr-dad)2": {"reaction": "23/2 NiAl(s) + Ni(iPr-dad)2(g) → 5/2 Ni5Al3(s) + 4 AlN(s) + 8 C(s) + 8 CH4(g)", "electronic energy, and free energy at 200, 300 and 400 °C with each gas at 1 bar, in eV": {"rev-vdW-DF2": [-13.18, -17.74, -18.55, -19.34], "r²SCAN+rVV10": [-13.68, -18.25, -19.06, -19.84], "optB88-vdW": [-14.22, -18.79, -19.6, -20.38], "RPBE": [-11.98, -16.54, -17.35, -18.14]}, "agreement": "The functionals agree on the sign at 300 °C, where they differ by up to 2.25 eV, or 12% of its mean size."}, "AlCl3": {"reaction": "AlCl3(g) → 1/2 [AlCl3]2(g)", "electronic energy, and free energy at 200, 300 and 400 °C with each gas at 1 bar, in eV": {"rev-vdW-DF2": [-0.63, -0.22, -0.14, -0.06], "r²SCAN+rVV10": [-0.72, -0.3, -0.23, -0.15], "optB88-vdW": [-0.65, -0.24, -0.16, -0.08], "RPBE": [-0.46, -0.05, 0.03, 0.11]}, "agreement": "The functionals disagree on the sign at 300 °C, where they differ by up to 0.26 eV, or 186% of its mean size."}, "H2": "none"}, "decomposition_in_the_gas": {"method": "Single points in Gaussian bases in our DFT code, on PBE0-D3(BJ) structures, for the single steps that a search with the learned potential OrbMol-v2 found likeliest. Saddles have transition-state theory's rates, and bonds that break without one a ceiling, from rejoining at every collision. The rates are for 10 Pa of the vapour in 100 Pa of N2, and are forward ones alone, so less is lost where the products rejoin. Surfaces, chains and routes of several steps aren't counted, and can be far faster. Against 5 measured rates of silanes' and aluminium alkyls' eliminations at high pressure, the rates were off by a mean factor of 18.1 in ωB97M-V, 19.8 in PBE0-D3(BJ) and 86.0 in r²SCAN-D4. As free-energy barriers, in ωB97M-V, 8 differences between them of over 0.2 eV (0.68 on average) were 29% off, and 100% had the right sign. So ωB97M-V missed our pass mark (tenfold, with differences under 50% off and 85% right in sign). No transition metal's rate was checked, nor the slowing at low pressure. These rates aren't in the simulation.", "Ni(iPr-dad)2": {"fastest_at_400_°C": "Ni(iPr-dad)2 → Ni(iPr-dad) + iPr-dad", "doubts": ["Some of these results are doubtful; see the notes after them."], "log10 of a ceiling on the calculated channels' forward rate per second at 200, 300 and 400 °C": {"ωB97M-V": [-4.8, -0.2, 3.0], "PBE0-D3(BJ)": [-4.6, -0.4, 2.6], "r²SCAN-D4": [-3.1, 0.8, 3.5], "ωB97M(2)": [-3.0, 1.3, 4.3]}, "notes_on_the_results": {"doubts": ["The fastest channel, Ni(iPr-dad)2 → Ni(iPr-dad) + iPr-dad, needs a change of spin, so its real rate may be lower by many powers of ten."]}}, "AlCl3": {"fastest_at_400_°C": "AlCl3 → AlCl2 + Cl", "log10 of a ceiling on the calculated channels' forward rate per second at 200, 300 and 400 °C": {"ωB97M-V": [-40.4, -30.4, -24.0], "PBE0-D3(BJ)": [-38.6, -28.8, -22.6], "r²SCAN-D4": [-38.8, -29.1, -22.9], "ωB97M(2)": [-39.3, -29.6, -23.4], "CCSD(T)": [-39.3, -29.6, -23.4]}, "notes_on_the_results": {"doubts": ["The splitting of Al2Cl6 isn't counted as decomposition. In ωB97M-V, 0.134% of the formula units in 10 Pa are single AlCl3 at 100 °C, and 99.8% at 400 °C. The total lacks their reactions with each other, and the oligomers' own channels."]}}, "H2": {"fastest_at_400_°C": "H2 → 2 H", "log10 of a ceiling on the calculated channels' forward rate per second at 200, 300 and 400 °C": {"ωB97M-V": [-39.8, -31.6, -25.8], "PBE0-D3(BJ)": [-38.0, -30.1, -24.5], "r²SCAN-D4": [-39.4, -31.3, -25.6], "ωB97M(2)": [-39.8, -31.6, -25.8], "CCSD(T)": [-40.2, -31.9, -26.1]}}}}, "simulated_growth": {"about": "Simulated every 25 °C. Growth is the metal's atoms a nm² in the last cycle, and counts from 0.15. It's unlimited, as in chemical vapour deposition, if it's over 30 or if a dose of the precursor by itself still deposits over a quarter as much after 200 to 1,900 s of it, on the shared steps, which lack any traps or routes that this cycle's add. That deposit may then still be changing, by tenfold or more. What one reactant deposits otherwise is named at about that share, and etching is a net loss of the metal. Such rates assume an endless supply of gas. Self-limited growth needn't be saturated, since the cycle may clear the residues that stop a reactant by itself. A window is where growth is self-limited, the metal's share of the deposit is within 9 at.% of the film's, the precursor doesn't go on depositing with its residues, and no foreign solid is named. One is named only if it's favoured at the end of every dose (in unlimited growth, of the precursor's), among the elements and the incomplete set of compounds, nearly all binary, that were calculated. The face also has to hold over one atom a nm² of each of its foreign elements, even if only in whole ligands, so a solid may be favoured within a window too. Of several, the one that gains most for each of its atoms is named, though another may be more stable. All four functionals put every checked deposition from a halide, a carbonyl or RuO4 too far uphill, by about half of its enthalpy's mean size, so a lack of growth, or etching, may be false even where they agree.", "doubt": "The precursor's carbon has no sink in the model's main runs, so any that stays shuts the face, and limits the growth by assumption. A lack of deposition by the precursor alone, or a window's upper end, is therefore no sign that it's stable. In the other limit, if its carbon can also become graphite with no barrier, which may be too easy, the precursor alone still stops up to 650 °C in rev-vdW-DF2. Other residues, or fragments that don't reach bare C, can still shut the face, so that is no sign of stability either.", "rev-vdW-DF2": {"outcomes": {"50 to 275 °C": "no growth of NiAl, with solid C favoured", "300 to 350 °C": "no growth of NiAl, with solid AlN favoured", "375 to 475 °C": "no growth of NiAl, with solid C favoured", "500 to 525 °C": "no growth of NiAl, with solid AlN favoured", "550 to 575 °C": "no growth of NiAl", "600 to 650 °C": "no growth of NiAl, with solid C favoured"}, "°C": [100, 150, 200, 250, 300, 350, 400], "Ni in a cycle": [0, 0, 0, 0, 0, 0, 0], "Al in a cycle": [0, 0, 0, 0, 0, 0, 0], "Ni from the precursor alone, with no sink for its carbon": [0, 0, 0, 0, 0, 0, 0], "Ni from the precursor alone, if its residues can form solids, and its carbon graphite, with no barrier": [0, 0, 0, 0, 0, 0, 0], "still_changing_in_the_last_cycle": "475 to 525 °C", "C left in broken ligands by its first dose": [15, 12, 12, 12, 12, 12, 12], "at_400_°C_where_the_cycles_give_no_growth": {"left_on_each_nm2": {"Cl*": 6.6, "Ni*": 5.5, "N*": 2.9, "CH2C(CH2)N*": 2.7}, "most_limiting_step": "Ni(iPr-dad)2* → Ni(iPr-dad)* + iPr-dad*, in the dose and purge of Ni(iPr-dad)2. Its barrier on the bare face is 0.09 eV. Made ten times faster both ways, it raises the growth a few cycles later from 0.0022 to 0.0092, the most of 5 tried that pile up no residue. Over the last 20 of 200 more cycles the mean growth is 0.01 with that haste, and 0.0025 without."}}, "r²SCAN+rVV10": {"outcomes": {"50 to 275 °C": "no growth of NiAl, with solid C favoured", "300 to 650 °C": "no growth of NiAl, with solid AlN favoured"}, "°C": [100, 150, 200, 250, 300, 350, 400], "Ni in a cycle": [0, 0, 0, 0, 0, 0, 0], "Al in a cycle": [0, 0, 0, 0, 0, 0.013, 0], "Ni from the precursor alone, with no sink for its carbon": [0, 0, 0, 0, 0, 0, 0], "Ni from the precursor alone, if its residues can form solids, and its carbon graphite, with no barrier": [0, 0, 0, 0, 0, 0, 0], "still_changing_in_the_last_cycle": "500 to 550 °C", "C left in broken ligands by its first dose": [15, 13, 12, 12, 12, 12, 12], "at_400_°C_where_the_cycles_give_no_growth": {"left_on_each_nm2": {"Cl*": 7.3, "CH2C(CH2)N*": 2.8, "Al*": 2.5, "N*": 2.1}, "most_limiting_step": "Ni(iPr-dad)2* → Ni(iPr-dad)* + iPr-dad*, in the dose and purge of Ni(iPr-dad)2. Its barrier on the bare face is 0.21 eV. Made ten times faster both ways, it raises the growth a few cycles later from 0.0027 to 0.014, the most of 20 tried that pile up no residue. Over the last 20 of 200 more cycles the mean growth is 0.013 with that haste, and 0.0025 without."}}, "optB88-vdW": {"outcomes": {"50 to 125 °C": "no growth of NiAl, with solid AlN favoured", "150 to 300 °C": "no growth of NiAl, with solid C favoured", "325 to 350 °C": "no growth of NiAl, with solid AlN favoured", "375 to 475 °C": "no growth of NiAl, with solid C favoured", "500 to 550 °C": "no growth of NiAl, with solid AlN favoured", "575 °C": "no growth of NiAl, with solid C favoured", "600 °C": "self-limited growth, off the film's composition, with solid C favoured", "625 °C": "no growth of NiAl, with solid C favoured", "650 °C": "etching, with solid C favoured"}, "°C": [100, 150, 200, 250, 300, 350, 400], "Ni in a cycle": [0, 0, 0, 0, -0.0097, 0, 0], "Al in a cycle": [0, 0, 0, 0, -0.01, 0, 0], "Ni from the precursor alone, with no sink for its carbon": [0, 0, 0, 0, 0, 0, 0], "Ni from the precursor alone, if its residues can form solids, and its carbon graphite, with no barrier": [0, 0, 0, 0, 0, 0, 0], "still_changing_in_the_last_cycle": "300 and 475 to 525 °C", "C left in broken ligands by its first dose": [14, 12, 12, 12, 12, 12, 12], "at_400_°C_where_the_cycles_give_no_growth": {"left_on_each_nm2": {"Ni*": 7.5, "Cl*": 6.4, "N*": 2.7, "CH2C(CH2)N*": 2.6}, "most_limiting_step": "None was confirmed. Making Cl* + H* → HCl(g) ten times faster both ways raises the growth a few cycles later from 0.0029 to 0.053, the most of 4 tried that pile up no residue, but that gain fades. Over the last 20 of 200 more cycles the mean growth is 0.0024 with that haste, and 0.0024 without. No other step was followed so long."}}, "RPBE": {"outcomes": {"50 to 500 °C": "no growth of NiAl", "525 to 575 °C": "etching", "600 to 650 °C": "etching; a dose converts or removes nearly all of the main solid within reach, so the amounts may depend on that assumed depth"}, "°C": [100, 150, 200, 250, 300, 350, 400], "Ni in a cycle": [0, 0, 0, -0.0086, 0, 0, 0], "Al in a cycle": [0, 0, 0, -0.0087, 0, 0, 0], "Ni from the precursor alone, with no sink for its carbon": [0, 0, 0, 0, 0, 0, 0], "Ni from the precursor alone, if its residues can form solids, and its carbon graphite, with no barrier": [0, 0, 0, 0, 0, 0, 0], "still_changing_in_the_last_cycle": "275 to 300 and 375 °C", "C left in broken ligands by its first dose": [0, 0, 0, 0, 0, 0, 0], "at_400_°C_where_the_cycles_give_no_growth": {"left_on_each_nm2": {"Ni*": 12, "NiCl*": 3.2, "Cl*": 0.52, "C*": 0.12}, "most_limiting_step": "None was confirmed. Making Cl* + H* → HCl(g) ten times faster both ways raises the growth a few cycles later from 9.4e-05 to 0.033, the most of 39 tried that pile up no residue, but that gain fades. Over the last 20 of 200 more cycles the mean growth is 7.4e-05 with that haste, and 7.4e-05 without. No other step was followed so long."}}, "rev-vdW-DF2, if every adsorbate crowds every other": {"50 to 75 °C": "no growth of NiAl", "100 to 125 °C": "no growth of NiAl, with solid AlN favoured", "150 to 500 °C": "no growth of NiAl, with solid C favoured", "525 to 575 °C": "no growth of NiAl, with solid AlN favoured", "600 to 625 °C": "no growth of NiAl", "650 °C": "etching"}, "rev-vdW-DF2, if a metal atom can join or leave the film with one halogen, as at a kink": {"50 to 275 °C": "no growth of NiAl, with solid C favoured", "300 to 350 °C": "no growth of NiAl, with solid AlN favoured", "375 to 475 °C": "no growth of NiAl, with solid C favoured", "500 to 525 °C": "no growth of NiAl, with solid AlN favoured", "550 to 575 °C": "no growth of NiAl", "600 to 650 °C": "no growth of NiAl, with solid C favoured"}}, "one_simulated_cycle": {"about": "Cycle 100 of rev-vdW-DF2's simulation at 400 °C, on each nm². Only the largest amounts are given.", "doses": [{"dose": "Ni(iPr-dad)2", "gases_given_off_less_taken_up": {"H2(g)": 0.0064}, "left_after_its_purge": {"Cl*": 6.6, "Ni*": 5.5, "N*": 2.9, "CH2C(CH2)N*": 2.7, "CHCN*": 0.34}, "change_in_solids": {}}, {"dose": "AlCl3", "gases_given_off_less_taken_up": {"AlCl(g)": 0.7, "AlCl3(g)": -0.69, "[AlCl3]2(g)": -0.0074}, "left_after_its_purge": {"Cl*": 8.0, "Ni*": 5.5, "N*": 2.9, "CH2C(CH2)N*": 2.7, "CHCN*": 0.34}, "change_in_solids": {}}, {"dose": "H2", "gases_given_off_less_taken_up": {"HCl(g)": 1.4, "H2(g)": -0.71}, "left_after_its_purge": {"Cl*": 6.6, "Ni*": 5.5, "N*": 2.9, "CH2C(CH2)N*": 2.7, "CHCN*": 0.34}, "change_in_solids": {}}]}, "simulated_window_up_to_400_°C": {"rev-vdW-DF2": "none", "r²SCAN+rVV10": "none", "optB88-vdW": "none", "RPBE": "none", "agreement": "No functional has one.", "rev-vdW-DF2, if every adsorbate crowds every other": "none", "rev-vdW-DF2, if the steps whose tops weren't found have no barrier": "none", "rev-vdW-DF2, if a metal atom can join or leave the film with one halogen, as at a kink": "none"}}